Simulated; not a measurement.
{"formula": "MnUSe4", "space_group": "P2/m", "property": "magnetic ground state among collinear orders", "method": {"name": "r²SCAN+rVV10", "program": "dft", "known_error": "On compounds of Ce, Yb and the actinides in our tests, it told rightly whether a magnet has a net moment or is an antiferromagnet in 29 of 41, and gave moments to 30 of 43 that have no magnetic order. Its competing phases and elements may have used any of our builds. Put on one zero, their energies agreed within 0.13 meV per atom in nine of ten, but about one magnetic run in fifty ended in another state."}, "notes": ["The moments are spins alone, and a site's is that within a sphere whose radius is about 0.4 of its atom's shortest bond.", "A label such as Se1 counts that element's sites, in the structure's order.", "The values with spin–orbit coupling rest on a further run, with no atom moved and the spins started along c. All the others leave it out. A small change in an actinide's spin doesn't show that the coupling matters little.", "The polarisation is averaged over about 0.1 eV.", "A partly filled 5f shell has several states in r²SCAN, and a calculation can end in one that is up to 0.1 eV per atom above the lowest, with another gap and another ranking of the magnetic orders.", "The moments on uranium are the spins alone, without the orbital moment, which opposes the spin and is usually as large or larger. The real moments on uranium, and their order, may be quite different, or they may vanish.", "Without a U, r²SCAN+rVV10 can turn an insulating sulfide or selenide with moments into a metal, as r²SCAN did GaV₄S₈ in our tests, though most such metals had no gap in HSE06 either.", "r²SCAN+rVV10 can give a metal moments that are too large, or that the real one lacks, and can choose the wrong order."], "caution": "Some of these results are doubtful; see the notes after them.", "values": {"magnetic_order": "ferromagnetic", "kind_of_order_is_decided_in_this_method": true, "net_moment_μB_per_formula_unit": 5.0, "magnetisation_T": 0.38, "site_moments_μB": {"Mn": 3.84, "U": 1.5, "Se1": -0.13, "Se2": -0.16}, "spin_polarisation_at_fermi_level_percent": 100, "whole_band_gap_of_the_insulating_spin_eV": 1.6, "with_spin_orbit": {"sizes_of_spin_moments_μB": {"Mn": 3.85, "U": 1.36, "Se": 0.13}, "net_spin_moment_μB_per_formula_unit": 4.94}, "without_it_on_the_same_k_points": {"sizes_of_spin_moments_μB": {"Mn": 3.84, "U": 1.5, "Se": 0.14}, "net_spin_moment_μB_per_formula_unit": 5.0}, "list_of_orders_from_another_structure_or_filling": [{"order": "parallel spins", "energy_meV_per_magnetic_atom": 0}, {"order": "spins opposed in half of the Mn–U pairs at 3.75 Å and all of the Mn–Mn pairs at 6.16 Å", "energy_meV_per_magnetic_atom": 4.3}, {"order": "spins opposed in none of the Mn–U pairs at 3.75 Å and all of the Mn–Mn pairs at 6.16 Å", "energy_meV_per_magnetic_atom": 5.8}, {"order": "spins opposed in all of the Mn–U pairs at 3.75 Å and all of the Mn–Mn pairs at 6.16 Å (1.1 μB on U)", "energy_meV_per_magnetic_atom": 22}]}, "structure": {"cell": {"a": 6.393, "b": 3.947, "c": 6.155, "beta": 88.55}, "sites": [["Mn", "1a", 0, 0, 0], ["U", "1e", 0.5, 0.5, 0], ["Se", "2m", 0.3106, 0, 0.2555], ["Se", "2n", 0.1551, 0.5, 0.7584]], "relaxed_in": "r²SCAN+rVV10", "starting_structure": "a calculated one from the Alexandria database"}, "ground_state": {"method": "r²SCAN+rVV10", "program": "dft", "energy_above_hull_meV_per_atom": 92}, "notes_on_the_results": {"notes": ["By their coarse meshes of k-points, the list's energies can be several meV off.", "The runs in the list of orders had another structure, spin state or filling of the orbitals than the ground state, so their energies don't measure the coupling of its spins.", "This is the lowest state found from 16 collinear starts. The list's distances and energies, per Mn or U atom, are from rougher runs with fewer k-points, on the structure to which parallel spins first relaxed. With the two compared states relaxed and with the full k-points, the best other state (spins opposed in half of the Mn–U pairs at 3.75 Å and none of Mn–Mn at 6.16 Å) lies 16.5 meV per Mn or U atom higher. The gap depends on the magnetic order: on the k-points of the final runs in r²SCAN+rVV10, an order with opposed spins at +16.5 meV per Mn or U atom has a gap of about 0.5 eV, where the given order has none. The list leaves out further states, from +6.7 up.", "Parallel spins gain 50 meV per Mn or U atom by a distortion that changes the crystal's symmetry, to which an opposed order led. Much of that gain may come from another filling of the f orbitals, and not from the atoms' moves.", "Another order, which lay 5.8 meV per Mn or U atom above parallel spins in the rougher runs, has no final run on this state's structure. So their lead may be smaller.", "It is a half-metal, with its gap in the minority spin. r²SCAN puts the filled 5f levels of uranium too high and the empty ones too low, which can close a gap, and then makes its magnetic order and spin polarisation unreliable."]}}